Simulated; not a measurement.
{"formula": "Hf3TiCr8", "space_group": "P3m1", "property": "magnetic ground state among collinear orders", "method": {"name": "r²SCAN", "program": "dft", "known_error": "On metals of V to Ni other than oxides and halides in our tests, it told rightly whether a magnet has a net moment or is an antiferromagnet in 82 of 96, made strong magnets' net moments 14% too large on average, and gave moments to 13 of 22 that have no magnetic order. Its competing phases and elements may have used any of our builds. Put on one zero, their energies agreed within 0.13 meV per atom in nine of ten, but about one magnetic run in fifty ended in another state."}, "notes": ["The moments are spins alone, and a site's is that within a sphere whose radius is about 0.4 of its atom's shortest bond.", "A label such as Hf1 counts that element's sites, in the structure's order.", "The values with spin–orbit coupling rest on a further run, with no atom moved and the spins started along c. All the others leave it out.", "r²SCAN puts the magnetic metals Cr, Fe and Co too low in energy beside many of their compounds, so one that has been made can seem unstable, most of all where that element is among its competing phases.", "Plain r²SCAN's moments in the antiferromagnetic metals that we tested were about right where the measured ones are large, but 1 to 2 μB too high where those are about 2 μB or less. Plain r²SCAN also gives moments, small or large, to many metals that have no magnetic order."], "caution": "Some of these results are doubtful; see the notes after them.", "structure": {"cell": {"a": 5.011, "c": 8.03}, "sites": [["Hf", "1a", 0, 0, 0], ["Hf", "1a", 0, 0, 0.381], ["Hf", "1b", "1/3", "2/3", 0.5071], ["Ti", "1b", "1/3", "2/3", 0.8824], ["Cr", "1c", "2/3", "1/3", 0.4431], ["Cr", "1c", "2/3", "1/3", 0.9417], ["Cr", "3d", 0.4969, 0.5031, 0.1884], ["Cr", "3d", 0.8357, 0.1643, 0.6959]], "relaxed_in": "r²SCAN", "starting_structure": "a calculated one from the Alexandria database"}, "values": {"magnetic_order": "antiferromagnetic", "kind_of_order_is_decided_in_this_method": true, "net_moment_μB_per_formula_unit": 0.0, "site_moments_μB": {"Hf1": [0.04, -0.04], "Hf2": [0.04, -0.04], "Hf3": [0.04, -0.04], "Ti": [0.11, -0.11], "Cr1": [1.38, -1.38], "Cr2": [1.15, -1.15], "Cr3": [1.31, -1.31, 0.69, -0.69], "Cr4": [1.32, -1.32, 0.69, -0.69]}, "with_spin_orbit": {"sizes_of_spin_moments_μB": {"Cr": {"from": 0.69, "to": 1.38}}}, "without_it_on_the_same_k_points": {"sizes_of_spin_moments_μB": {"Cr": {"from": 0.69, "to": 1.38}}}, "list_of_orders": [{"order": "the ground state's order (spins opposed in all of the Cr2–Cr4 pairs at 2.45 Å, all of the Cr2–Cr3 pairs at 2.45 Å and 2/3 of the Cr3–Cr3 pairs at 2.45 Å)", "energy_meV_per_magnetic_atom": -5.1}, {"order": "spins opposed in 2/3 of the Cr3–Cr3 pairs at 2.45 Å (0.2 to 0.9 μB on only 7/8 of the Cr)", "energy_meV_per_magnetic_atom": -1.5}, {"order": "spins opposed in all of the Cr3–Cr3 pairs at 2.45 Å (0.7 μB on only half of the Cr)", "energy_meV_per_magnetic_atom": -1.4}, {"order": "no moments", "energy_meV_per_magnetic_atom": 0}]}, "ground_state": {"method": "r²SCAN", "program": "dft", "energy_above_hull_meV_per_atom": 115}, "notes_on_the_results": {"notes": ["By their coarse meshes of k-points, the list's energies can be several meV off.", "Spins are opposed in 2/3 of the Cr3–Cr3 pairs at 2.46 Å and in all of the Cr2–Cr4 pairs at 2.46 Å.", "This is the lowest state found from 55 collinear starts. The list's distances and energies, per Cr, are from rougher runs with fewer k-points, on the structure relaxed from parallel spins. With the two compared states relaxed and with the full k-points, this state lies 8.1 meV per Cr below the state without moments. The list leaves out further states, from −0.6 up.", "In its magnetic order, a distortion strains the crystal by up to 0.4%, which is averaged out in the structure that is given."]}}